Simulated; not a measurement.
{"formula": "Y3ZnAl2", "space_group": "P4/mmm", "property": "orbital make-up of the electronic states", "method": {"name": "r²SCAN, with Löwdin's projections of the states", "program": "our DFT code", "known_error": "In our tests on 61 crystals, our DFT code and VASP agreed within 0.05 eV on a centre and 1 point on a share nine times in ten, but another choice of orbitals often changes a share by 10 to 60% of itself, and typically moves a centre by 0.1 eV, or by 0.3 for an early metal's d and 0.7 for a metal's p."}, "notes": ["Our DFT code projects the states on free atoms' orbitals, made orthogonal by Löwdin's method, and our own script averages over energy, so counts and shares are approximate.", "A shell's centre is the mean energy of the middle 80% of its filled states, over all its element's atoms, and its marks are the means around their 10% and 90% points. Its count includes its share of the bonds, so a formally empty shell has one too.", "In our tests against measurement (in arXiv:1505.05245 and arXiv:2007.11150), r²SCAN put the d states of Zn and Cd 1.6 to 3.2 eV too high.", "Energies are from the Fermi level, and states are counted down to −17 eV. A shell may have gaps between its marks, so its centre is a mean and needn't be a level. Weight in a distant band can pull a mark far out, and the centre too.", "Densities of states are of both spins, and are converged to about 5%, except beside narrow peaks and in dips. Those at the Fermi level are averaged over about 0.1 eV, so beside a steep edge they take in its tail.", "The rest of the states lies in shells that aren't named, such as most elements' outer s, or in no orbital, as between the atoms. Most metals' empty p shells aren't projected on, so their neighbours' counts and shares take in part of that weight.", "The d shell of Y is wide enough to take in part of the neighbours' states, so its weight in the filled states and at the Fermi level can be too high."], "values": {"filled_shells": {"Y 4d": {"electrons_per_atom": 2.3, "centre_eV": -1.9, "lower_mark_eV": -4.9, "upper_mark_eV": -0.3}, "Zn 3d": {"electrons_per_atom": 9.9, "centre_eV": -7.25, "lower_mark_eV": -7.3, "upper_mark_eV": -7.2}, "Al 3p": {"electrons_per_atom": 2.3, "centre_eV": -2.03, "lower_mark_eV": -4.8, "upper_mark_eV": -0.6}}, "states_at_the_fermi_level_per_eV_per_atom": 0.46, "mean_states_per_eV_per_atom_in_ranges_from_the_fermi_level": {"−1.5 to 0 eV": 0.61, "−0.3 to 0 eV": 0.5, "0 to 0.3 eV": 0.4, "0 to 1.5 eV": 0.77}, "shares_at_the_fermi_level_percent": {"Y 4d": 75, "Al 3p": 12, "Zn 3d": 1, "the rest": 12}, "states_at_the_fermi_level_per_eV_per_atom_of_its_element": {"Y 4d": 0.68, "Zn 3d": 0.016, "Al 3p": 0.17}}, "structure": {"cell": {"a": 3.557, "c": 10.994}, "sites": [["Y", "1a", 0, 0, 0], ["Y", "2g", 0, 0, 0.3399], ["Zn", "1d", 0.5, 0.5, 0.5], ["Al", "2h", 0.5, 0.5, 0.1716]], "relaxed_in": "r²SCAN", "starting_structure": "a calculated one from the Alexandria database"}, "ground_state": {"method": "r²SCAN", "program": "our DFT code", "energy_above_hull_meV_per_atom": 15, "magnetic_order": "none"}, "notes_on_the_results": {"notes": ["Within 1.5 eV of the Fermi level the density of states, per eV and atom and averaged over about 0.1 eV, is highest (1.29) at +1.15 eV. Within 1.5 eV of the Fermi level it is lowest (0.35) at +0.25 eV."]}, "run_times": {"this_property": ["Our DFT code, r²SCAN single point with density of states (6 atoms, 400 k-points, 1,944-point k-mesh for the density of states): 26 s on 4 vCPUs (AMD EPYC)."]}}